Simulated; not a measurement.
{"formula": "Y3InO6", "space_group": "R-3", "property": "point defect", "of": {"defect": "interstitial H"}, "method": {"name": "DD-RSH-CAM supercell at one k-point, with the atoms held where r²SCAN left them after a search in PBEsol, and corrected for its size", "program": "VASP 6.6.1, with our DFT code for the band gap and the permittivities, and pydefect 0.10.1 for the correction", "known_error": "Hydrogen's levels were 0.13 eV from measured ones on average in eight semiconductors, though in wide gaps it came out deep where a shallow state is also seen."}, "notes": ["Charges from +1 to −1 were calculated, in a supercell of 60 atoms whose images lie 9.5 Å apart. There, at one mean-value k-point, away from Γ, VASP relaxed twelve defect structures with PBEsol, and then, with r²SCAN, the best at each charge that the defect held. A relaxation stops, often at its first step in the second functional, once it is predicted to gain under 4 meV more in the first or 8 meV in the second, and that gain is counted. One that runs out of steps may have up to 50 meV left. The size correction (after Kumagai and Oba) uses a static permittivity of 10.5 to 12.1 by axis.", "VASP then ran DD-RSH-CAM on four of the defect's structures and on the perfect cell, with the atoms held. Those are the states that were stable in r²SCAN or might become so, and the hybrid hasn't tested any other charge. The valence-band top is the perfect cell's highest level, moved by r²SCAN's step from its k-point to the true top, and the gap of 6.6 eV is DD-RSH-CAM's by our DFT code. DD-RSH-CAM's share of exact exchange falls from 100% at short range to 26% at long range, which is the inverse of the crystal's electronic permittivity, and is half way between at 0.3 Å.", "Only its likeliest places were calculated, so a lower one may have been missed. Only the nearest neighbours are listed, so longer bonds may be left out.", "In our tests on nine oxides of Zn, Cd or main-group metals, DD-RSH-CAM's gap was always wider than the measured one, by 0.7 eV on average. So this gap may be too wide, and levels may lie nearer one edge or both than is given.", "The remaining notes are on the crystal's structure and ground state.", "The gap in r²SCAN is typically 20 to 30% too narrow, by our tests."], "caution": "The crystal's structure or ground state is in some doubt; see the notes after the results.", "structure": {"cell": {"a": 9.52, "c": 11.063}, "sites": [["Y", "18f", 0.0407, 0.2665, 0.2065], ["In", "3a", 0, 0, 0], ["In", "3b", 0, 0, 0.5], ["O", "18f", 0.0267, 0.2136, 0.4028], ["O", "18f", 0.028, 0.1872, 0.8752]], "relaxed_in": "r²SCAN", "starting_structure": "a calculated one from the Alexandria database"}, "values": {"host_band_gap_eV": 6.58, "stable_charges": [1, -1], "transition_levels": [{"charges": "+1/-1", "above_valence_band_eV": 4.79, "below_conduction_band_eV": 1.79}]}, "ground_state": {"method": "r²SCAN", "program": "our DFT code", "energy_above_hull_meV_per_atom": 9, "magnetic_order": "none"}, "notes_on_the_results": {"notes": ["As the Fermi level rises through the gap, the defect's charge goes from +1 to −1. (+1/−1) lies 4.79 eV above the valence-band top and 1.79 eV below the conduction-band bottom. It takes more than one electron at once (negative U), and there the charge 0 lies 0.93 eV higher.", "Counting from the valence-band top, the study from r²SCAN's energies, in HSE06's gap of 5.2 eV, has (+1/−1) at 3.60 eV. That puts (+1/−1) 1.60 eV below HSE06's conduction-band bottom.", "At a charge of +1, it has 1 O at 0.98 Å. At a charge of −1, it has 3 Y at 2.32 Å, 1 In at 2.38 Å and 6 O at 2.53 Å.", "The remaining notes are on the crystal's structure and ground state.", "Learned potentials relaxed some other structures of this formula and put them higher, and DFT didn't calculate them, so one may still be lower."]}, "run_times": {"this_property": ["Our DFT code, r²SCAN DFPT permittivity and Born charges with their ground state (20 atoms, 32 k-points, further k-points of its own for the field's response): 38 s on 4 vCPUs (Intel Xeon 6975P-C).", "Our DFT code, RPA@r²SCAN dielectric matrix at one q-point with its ground state (20 atoms, 4 k-points, 1,208 empty bands, 150 eV screening cutoff): 20 s on 16 vCPUs (AMD EPYC).", "Our DFT code, DD-RSH-CAM single point (20 atoms, 3×3×3 k-mesh): 29 s on 16 vCPUs (AMD EPYC).", "Our DFT code, DD-RSH-CAM's screened stand-in single point with band energies (20 atoms, 3×3×3 k-mesh, bands at 2 k-points): 50 s on 16 vCPUs (AMD EPYC).", "Our DFT code, r²SCAN single point (20 atoms, 32 k-points): 5 s on 4 vCPUs (AMD EPYC 9R45).", "Our DFT code, HSE06 single point with band energies (20 atoms, 3×3×3 k-mesh, bands at 2 k-points): 82 s on 16 vCPUs (AMD EPYC).", "Our DFT code, r²SCAN single point with band energies (20 atoms, 81 k-points, bands at 4 k-points): 15 s on 4 vCPUs (Intel Xeon Platinum 8259CL).", "Our DFT code, r²SCAN DFPT Γ-point phonons, permittivity and Born charges with their ground state (20 atoms, 32 k-points, further k-points of its own for the field's response): 24 s on 16 vCPUs (AMD EPYC).", "pydefect, finite-size charge corrections, 20 runs: 2 to 6 s each on 4 vCPUs (AMD EPYC), summing to 59 s.", "Its runs, timed or not, include those on the perfect crystal, and the semilocal search for the defect's structures."]}}